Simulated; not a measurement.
{"material": "amorphous Zr₅₀Ta₂₈Nb₂₂ oxide", "nominal_atomic_percent": {"Nb": 6.77, "O": 69.23, "Ta": 8.62, "Zr": 15.38}, "how_its_cells_were_made": "The learned potential PET-MAD-S 1.6 cooled 6 melts of about 104 atoms (starting temperature 3700 to 4500 K) at 82 to 99 K/ps, with its pressure corrected to DFT's, to 45% of their starting temperature, and then to 300 K in a few ps. VASP, in r²SCAN+rVV10 without spin, then relaxed each glass's atoms and volume at 0 K. Springs kept the hot anions from pairing. So fast a quench leaves more disorder than a real glass has, and the composition may really crystallise or unmix.", "cells": 6, "density": {"method": "The volume that VASP's r²SCAN+rVV10 gave after the learned potential's quench.", "known_error": "It was 4% from the measured density (root mean square) in 45 oxide glasses and dense films.", "g_per_cm3": 5.98}, "thermal_conductivity": {"method": "Calculated by the harmonic theory of Allen and Feldman, in r²SCAN+rVV10 without spin, by our plane-wave PAW DFT code. That relaxed each cell's atoms again at its volume, to 0.003 eV/Å, and found its force constants by perturbation theory, at 500 eV and Γ. They were interpolated to 4×4×4 wavevectors, with the long-ranged forces of the Born charges. A mode's diffusivity sums its couplings to the others by the heat flux, and we gave that sum's delta function a Gaussian's standard deviation of 1.1 meV, which is four spacings of the lower half of the modes. The modes have Bose–Einstein statistics, and the structure is frozen at every temperature. Anharmonicity, the long free paths of sound waves, any electrons' heat and a film's interfaces are left out.", "known_error": "It usually reads low, and it failed its check on films. For about 55 bulk oxide glasses at room temperature, it gave a median 0.8 of the measured value, and 0.65 to 1.1 for eight in ten. About a quarter of those were measured as diffusivities, which we multiplied by our own heat capacities. For 19 oxide and nitride films the median was 0.8 too, but that range was 0.5 to 1.6, and it predicted the changes between one laboratory's films no better than assuming none. In–Zn and In–Ga–Zn oxides read 0.45 to 0.75, and no oxide of Hf or Zr could be checked. Other temperatures are nearly unchecked, and the cold values can be much lower still, as Si₃N₄'s was at 100 K.", "numerical_tests": "In tests on three to fourteen oxide cells each, other k-points, a higher cutoff or HSE06 moved the value at 300 K by under 2%. Twice the atoms moved Al₂O₃'s by 2%, and SiO₂'s by −1 ± 8%. VASP's force constants, with our own sum, agreed within 3% in two cells.", "cautions": ["Some of these results are doubtful; see the notes after them."], "at_300_k_w_per_m_k": 0.849, "its_standard_error_over_the_cells": 0.02, "by_cell_at_300_k_w_per_m_k": {"1": 0.83, "2": 0.927, "3": 0.813, "4": 0.904, "5": 0.812, "6": 0.805}, "thermal_diffusivity_at_300_k_mm2_per_s": 0.359, "by_temperature_w_per_m_k": {"100 K": 0.413, "150 K": 0.576, "200 K": 0.697, "250 K": 0.784, "300 K": 0.849, "400 K": 0.931, "500 K": 0.978, "600 K": 1.01}, "notes_on_the_results": {"cautions": ["In cells 2 and 6, some interpolated modes away from Γ are imaginary, and are left out."]}}, "minimum_thermal_conductivity": {"method": "Cahill and Pohl's formula, for comparison, with the speeds of sound from Voigt's averages of VASP's r²SCAN+rVV10 elastic constants. For those a learned potential proposed how the ions follow a strain.", "known_error": "For about 75 oxides and nitrides, the value at 300 K was a median 1.0 times the measured one, and 0.7 to 1.6 for eight in ten. Such cells' Young's moduli average about a fifth under the measured ones, so the speeds are probably a tenth low.", "longitudinal_and_transverse_speeds_km_per_s": [4.81, 2.49], "at_300_k_w_per_m_k": 0.89, "at_high_temperature_w_per_m_k": 0.98}, "thermodynamics": {"method": "Our harmonic sums over the same r²SCAN+rVV10 modes of our DFT code, at constant volume.", "known_error": "They weren't checked against measurements. They leave out anharmonicity, expansion, the glass transition and the configurational entropy.", "heat_capacity_j_per_g_k": {"100 K": 0.16, "150 K": 0.245, "200 K": 0.31, "250 K": 0.359, "300 K": 0.395, "400 K": 0.442, "500 K": 0.469, "600 K": 0.486}, "vibrational_entropy_at_300_k_j_per_k_and_mole_of_atoms": 19.3, "zero_point_energy_mev_per_atom": 70.5}, "vibrations": {"method": "Our sums over the same harmonic r²SCAN+rVV10 modes and Allen–Feldman diffusivities of our DFT code, with the cells pooled. A participation ratio is 1 where all atoms share a mode's energy equally.", "known_error": "They weren't checked against measurements. In four cells of various glasses, VASP's wavenumbers agreed within about 5 cm⁻¹ (root mean square). So small a cell describes the lowest band poorly, and overstates a localised mode's participation ratio.", "columns": ["per cent of the modes", "their mean diffusivity in mm²/s", "per cent of the conductivity at 300 K", "their mean participation ratio at Γ", "per cent of the infrared intensity at Γ, by the Born charges of every cell"], "by_wavenumber_per_cm": {"0 to 50": [1.6, 0.952, 5.7, 0.2, 0.1], "50 to 100": [6.4, 0.539, 12.8, 0.26, 0.7], "100 to 150": [8.6, 0.43, 13.4, 0.33, 1.7], "150 to 200": [9.0, 0.38, 12.1, 0.39, 3.5], "200 to 250": [9.2, 0.355, 11.0, 0.42, 5.6], "250 to 300": [8.8, 0.319, 9.0, 0.42, 9.2], "300 to 350": [7.9, 0.307, 7.4, 0.41, 9.4], "350 to 400": [7.2, 0.282, 5.8, 0.38, 8.8], "400 to 450": [7.0, 0.259, 4.9, 0.34, 10.0], "450 to 500": [6.1, 0.264, 4.0, 0.31, 10.6], "500 to 550": [5.4, 0.26, 3.2, 0.27, 8.6], "550 to 600": [4.4, 0.287, 2.6, 0.25, 7.3], "600 to 650": [4.2, 0.302, 2.4, 0.24, 8.2], "650 to 700": [3.4, 0.319, 1.8, 0.25, 5.1], "700 to 750": [2.4, 0.348, 1.2, 0.24, 2.7], "750 to 800": [2.3, 0.361, 1.1, 0.24, 2.6], "800 to 850": [2.5, 0.309, 0.9, 0.2, 2.8], "850 to 900": [2.1, 0.239, 0.5, 0.14, 1.5], "900 to 950": [1.2, 0.132, 0.1, 0.07, 1.1], "950 to 1000": [0.5, 0.071, 0.0, 0.04, 0.3]}}, "dielectric_response": {"method": "Perturbation theory in r²SCAN+rVV10 by our DFT code, on a shifted 2×2×2 mesh, with the ions' part from the harmonic modes at Γ. One soft mode can dominate that part in a cell, so these are medians over every cell.", "known_error": "These weren't themselves checked against measurements. In 356 oxide cells both constants were a median 2% above those of a method in VASP, whose static constant erred by about 25% against measured oxides. That one was 1.6 to 1.8 times too high for five of nine films with much La or Zr, and only 0.4 to 0.6 of the four highest measured constants, those of Nb₂O₅, SrTa₂O₆, LaLuO₃ and a bismuth borate.", "electronic_dielectric_constant": 4.58, "static_dielectric_constant": 21.8, "mean_born_charges_e": {"Nb": 5.86, "O": -2.51, "Ta": 5.98, "Zr": 5.35}}, "run_times": ["r²SCAN+rVV10 relaxation, perturbation theory with a field and Allen–Feldman sums in our DFT code, 6 runs (101 to 104 atoms): 555 to 711 s each on 16 vCPUs (AMD EPYC)."]}